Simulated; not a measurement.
{"formula": "RbPdTe", "space_group": "C2/m", "property": "relaxed structure and formation energy", "method": {"name": "r²SCAN+rVV10", "program": "dft"}, "notes": ["A learned potential took the relaxation's first steps, and DFT finished it. No distortion of lower symmetry was looked for, except any that an order of spins or orbitals brings, so the crystal may be unstable against one.", "The values with spin–orbit coupling rest on a further run, with no atom moved. All the others leave it out.", "The hull is built from a list of measured and predicted phases of these elements, in the same method. Most of those were relaxed by a learned potential and then loosely by DFT, which in a few left the potential's cell as it was.", "In our tests the cohesive energies of 22 transition metals missed by 0.4 eV per atom on average, and a compound carries its elements' errors in proportion.", "The states at the Fermi level are averaged over about 0.1 eV.", "The formation energy is relative to bcc Rb, fcc Pd (ferromagnetic in r²SCAN+rVV10, unlike the real metal; the moments lower that metal by about 10 meV per Pd atom) and trigonal Te."], "caution": "Some of these results are doubtful; see the notes after them.", "structure": {"cell": {"a": 13.425, "b": 4.625, "c": 6.536, "beta": 107.4}, "sites": [["Rb", "4i", 0.1063, 0, 0.295], ["Pd", "4i", 0.2073, 0, 0.8897], ["Te", "4i", 0.3772, 0, 0.2337]], "relaxed_in": "r²SCAN+rVV10", "before_relaxation": {"source": "a guess, made by putting other elements into another crystal's structure, and relaxing or resizing it with learned potentials", "space_group": "C2/m", "cell": {"a": 13.85, "b": 4.613, "c": 6.692, "beta": 105.83}, "sites": [["Rb", "4i", 0.1005, 0, 0.3035], ["Pd", "4i", 0.2093, 0, 0.9047], ["Te", "4i", 0.3726, 0, 0.23]]}}, "values": {"formation_energy_eV_per_atom": -0.757, "energy_above_hull_meV_per_atom": 33, "cohesive_energy_eV_per_atom": 3.35, "band_gap_eV": 0.0, "states_at_fermi_level_per_eV_per_atom": 0.32, "unenhanced_sommerfeld_coefficient_mJ_per_K2_per_mol_of_atoms": 0.75, "density_g_per_cm3": 5.48, "volume_Å3_per_atom": 32.27, "magnetic_order": "none", "formation_energy_with_spin_orbit_eV_per_atom": -0.748, "band_gap_with_spin_orbit_eV": 0.0, "states_at_fermi_level_with_spin_orbit_per_eV_per_atom": 0.33, "dimensions_of_bonding": 3, "is_polar": false, "nearest_neighbours_Å": {"Pd–Te": 2.6, "Rb–Pd": 3.32}, "neighbours": {"Rb": "5 Pd at 3.32 to 4.02 Å, 7 Te at 3.77 to 4.22 Å and 1 Rb at 4.05 Å", "Pd": "3 Te (2 at 2.60 and 1 at 2.68 Å), 2 Pd at 2.78 Å and 5 Rb at 3.32 to 4.02 Å", "Te": "3 Pd (2 at 2.60 and 1 at 2.68 Å) and 7 Rb at 3.77 to 4.22 Å"}, "lowest_mixture_of_other_formulas": [{"formula": "Rb2PdTe2", "space_group": "Immm", "share_of_atoms": 0.625, "formation_energy_eV_per_atom": -0.936, "structure_is_from": "the Materials Project"}, {"formula": "Pd5Te", "space_group": "C2/m", "share_of_atoms": 0.25, "formation_energy_eV_per_atom": -0.218, "structure_is_by_analogy": true}, {"formula": "Rb2Te", "space_group": "Pnma", "share_of_atoms": 0.125, "formation_energy_eV_per_atom": -1.198, "structure_is_from": "the Materials Project"}], "energy_above_that_mixture_meV_per_atom": 33}, "notes_on_the_results": {"notes": ["Through its 3 Te, Pd shares edges with 2 Pd, and corners with 2 Pd (Pd–Te–Pd 126°). That count leaves out Rb.", "Learned potentials relaxed some other structures of this formula and put them higher, and DFT didn't calculate them, so one may still be lower.", "No lower state came from starting with parallel spins. The first, coarse run had moments, which died in the relaxation."], "on_the_method": {"known_error": "On compounds with a large volume per atom in our tests, it missed measured formation enthalpies by 0.06 eV per atom and volumes by 1.7% on average. Its competing phases and elements may have used any of our builds. Put on one zero, their energies agreed within 0.13 meV per atom in nine of ten, but about one magnetic run in fifty ended in another state."}}, "run_times": {"relaxation_and_ground_state": ["The learned potential PET-MAD, first guess at the structure, which DFT may not use (6 atoms): 9 s on 4 vCPUs (AMD EPYC).", "r²SCAN+rVV10 single point, 2 runs (6 atoms): 11 s (50 k-points, spin-polarised) and 23 s (200 k-points, light settings) on 4 vCPUs (Intel Xeon).", "r²SCAN+rVV10 single point, 3 runs (6 atoms): from 10 s (432 k-points) to 16 s (200 k-points, spin-polarised, light settings) on 16 vCPUs (Intel Xeon), summing to 41 s.", "r²SCAN+rVV10 relaxation, 2 runs (6 atoms, 225 k-points, spin-polarised, 6 steps): 33 to 53 s each on 16 vCPUs.", "r²SCAN+rVV10 single point with band energies (6 atoms, 243 k-points, bands at 282 k-points): 10 s on 16 vCPUs (Intel Xeon).", "r²SCAN+rVV10 single point with density of states (6 atoms, 135 k-points, 1,080-point k-mesh for the density of states): 12 s on 16 vCPUs (Intel Xeon).", "r²SCAN+rVV10+SOC single point with density of states (6 atoms, 135 k-points, 1,080-point k-mesh for the density of states): 51 s on 16 vCPUs (Intel Xeon).", "Together these used 56 vCPU-minutes."]}}